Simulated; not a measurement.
{"material": "amorphous Sn₇₀Ga₃₀ oxide", "family": "amorphous oxide semiconductors", "design": {"base": "Sn", "second": "Ga", "second_percent": 30, "third": null, "third_percent": 0, "fourth": null, "fourth_percent": 0}, "nominal_atomic_percent": {"Ga": 10.53, "O": 64.91, "Sn": 24.56}, "method": "One cell of this glass, which learned potentials quenched from the melt and DFT then relaxed. One cell's values scatter about the glass's. Springs kept the hot anions from pairing. So fast a quench leaves more disorder than a real glass has, and the composition may really crystallise or unmix. VASP then calculated the cells in r²SCAN+rVV10 at one k-point, without spin. A cell counts as relaxed if no force is over 0.15 eV/Å. A learned potential proposes how the ions follow a strain or a field, and directions in which it slides are pinned. That can leave one cell's modulus a fifth too high. The moduli are Voigt's averages, an upper bound. Neighbours are counted within 1.32 times the cation's usual distance to its three nearest anions, and their means are over the cations. The mean bond length averages each kind of bond's median. The formation energy is from the elements' crystals and molecules, whose runs had their own cutoff and k-meshes, with no correction. The electrons' responses are plain r²SCAN's. ε∞ is from our DFT code, by perturbation theory on a 3×3×3 mesh, with the cells as VASP had relaxed them. The ions' part of κ is VASP's, with Born charges from a finite field at one k-point. The spectrum is VASP's, of independent electrons on a 3×3×3 mesh, with the empty bands raised by HSE06's shift. Tauc's line is fitted where α is 30,000 to 200,000 per cm, and no gap is given where it ends well below the cells' lowest transitions. The index is at 633 nm, from our DFT code's ε∞, with that spectrum's dispersion.", "check_against_measurements": {"summary": "Against measurements on dense films and bulk glasses of oxides and oxynitrides, this method's mean error, and its root-mean-square error in a change, were: density 1% low and 5% (45 cases); Young's modulus 18% low and 21% (29 cases); index 1% high and 3% (34 cases); dielectric constant κ 3% low and 37% (76 cases); Tauc gap 13% low and 23% (31 cases, and 1 with no value). Over amorphous materials of all sorts, they were 1% high and 2% for 50 bond lengths, and 1% high and 13% for 53 coordination numbers. No formation energy or thermal conductivity was compared. Those cases had ε∞ from VASP's finite field at one k-point, so the index and κ with our DFT code's ε∞ haven't been compared with measurements.", "properties": {"density": {"bar": "met", "least_change_taken_as_resolved": "12%"}, "Young's modulus": {"bar": "missed, with an error in a change of 21% (23% among films), against a bar of 11% and 64% for predicting no change", "least_change_taken_as_resolved": "26%"}, "refractive index": {"bar": "missed, with an error in a change of 4.1% among films, against a bar of 3.5% and 19% for predicting no change", "least_change_taken_as_resolved": "7%"}, "dielectric constant κ": {"bar": "missed, with an error in a change of 37% (45% among films), against a bar of 15% and 90% for predicting no change", "least_change_taken_as_resolved": "57%"}, "mean bond length": {"bar": "missed, with an error in a change of 2.7% among films, against a bar of 2% and 22% for predicting no change", "least_change_taken_as_resolved": "4%"}, "mean coordination number": {"bar": "missed, with an error in a change of 13% (15% among films), against a bar of 10% and 69% for predicting no change", "least_change_taken_as_resolved": "17%"}}}, "atoms_in_the_cell": {"Ga": 10, "O": 63, "Sn": 24}, "density_g_per_cm3": 6.056, "youngs_modulus_gpa": 122.711, "mean_coordination": 5.588, "mean_bond_length_angstrom": 2.027, "formation_energy_ev_per_atom": -1.791, "static_dielectric_constant": 13.071, "refractive_index": 2.051, "bulk_modulus_gpa": 108.739, "shear_modulus_gpa": 46.768, "electronic_dielectric_constant": 4.013, "hse06_gap_between_levels_at_gamma_ev": 2.296, "failures": [], "structure_from_the_learned_potential": {"cubic_cell_side_angstrom": 10.791, "positions_angstrom": {"Ga": [[8.987, 5.034, 2.143], [8.816, 2.196, 9.837], [10.148, 7.676, 3.936], [4.165, 6.384, 5.758], [3.203, 2.869, 1.652], [10.766, 9.541, 1.963], [2.213, 1.773, 4.396], [6.478, 6.807, 7.548], [1.27, 6.031, 6.409], [3.204, 1.09, 7.299]], "O": [[3.179, 1.128, 0.967], [0.637, 0.272, 1.375], [10.394, 4.179, 1.243], [10.398, 6.634, 5.405], [4.603, 4.8, 9.899], [6.991, 3.286, 10.035], [2.932, 5.185, 6.543], [1.578, 1.171, 8.316], [9.464, 8.219, 9.018], [5.968, 10.167, 5.066], [7.346, 9.198, 10.68], [5.781, 1.103, 0.421], [0.54, 9.118, 6.121], [6.708, 8.214, 2.727], [3.858, 1.097, 3.79], [10.119, 3.342, 9.073], [2.351, 2.334, 6.157], [1.901, 4.044, 8.637], [4.968, 3.249, 2.192], [2.48, 7.288, 5.417], [3.781, 9.256, 3.465], [9.266, 6.796, 2.658], [0.774, 8.648, 3.355], [8.307, 0.497, 4.987], [6.485, 6.806, 9.394], [5.221, 1.063, 6.818], [10.053, 1.433, 3.497], [8.166, 3.468, 6.271], [1.756, 2.746, 2.907], [8.999, 8.802, 4.887], [2.916, 7.091, 1.86], [7.293, 5.678, 4.482], [7.084, 2.568, 3.748], [1.291, 0.176, 4.556], [2.564, 4.304, 0.705], [0.962, 2.315, 0.11], [0.108, 4.515, 6.42], [5.353, 6.29, 1.106], [4.077, 2.411, 8.553], [3.29, 10.13, 6.463], [4.968, 3.34, 5.085], [10.316, 1.76, 6.215], [8.257, 6.612, 6.983], [10.306, 8.333, 0.65], [9.5, 4.203, 3.829], [8.758, 2.003, 0.957], [7.584, 1.057, 8.857], [4.669, 6.093, 3.972], [1.693, 9.441, 9.819], [8.912, 9.625, 2.333], [4.805, 10.415, 8.956], [5.4, 5.332, 7.064], [1.32, 6.201, 10.404], [9.855, 0.467, 9.737], [7.214, 4.314, 1.87], [3.81, 7.516, 9.58], [5.206, 7.776, 6.493], [0.57, 7.021, 7.842], [6.743, 8.996, 8.114], [6.264, 0.435, 2.798], [9.166, 9.958, 7.194], [4.754, 9.115, 1.007], [8.312, 6.089, 0.46]], "Sn": [[8.299, 7.962, 1.228], [5.433, 8.626, 9.934], [10.205, 10.671, 5.557], [1.072, 0.465, 10.152], [9.757, 8.011, 6.974], [5.697, 1.517, 9.279], [0.666, 2.882, 7.432], [5.576, 1.462, 4.818], [0.81, 4.246, 10.359], [0.537, 7.873, 9.732], [7.502, 9.777, 3.807], [8.903, 2.446, 4.75], [3.392, 6.137, 0.222], [10.76, 2.218, 1.882], [6.841, 2.258, 1.651], [5.26, 9.759, 6.913], [5.922, 4.468, 3.738], [3.921, 4.37, 8.075], [4.689, 7.621, 2.563], [4.381, 10.784, 2.036], [8.404, 9.971, 9.052], [8.872, 5.19, 5.617], [6.555, 5.205, 10.665], [2.235, 9.192, 4.874]]}}, "structure_relaxed_by_dft": {"cubic_cell_side_angstrom": 10.769, "positions_angstrom": {"Ga": [[8.964, 5.023, 2.13], [8.787, 2.205, 9.813], [10.138, 7.65, 3.917], [4.158, 6.359, 5.741], [3.191, 2.85, 1.635], [10.745, 9.52, 1.965], [2.215, 1.779, 4.391], [6.476, 6.791, 7.523], [1.268, 6.02, 6.384], [3.183, 1.08, 7.294]], "O": [[3.161, 1.101, 0.945], [0.634, 0.282, 1.389], [10.381, 4.176, 1.249], [10.384, 6.625, 5.396], [4.602, 4.774, 9.869], [6.996, 3.288, 9.979], [2.92, 5.155, 6.514], [1.56, 1.159, 8.305], [9.452, 8.206, 9.001], [5.941, 10.14, 5.043], [7.33, 9.186, 10.656], [5.759, 1.116, 0.405], [0.55, 9.119, 6.128], [6.688, 8.19, 2.724], [3.864, 1.097, 3.79], [10.096, 3.35, 9.054], [2.351, 2.346, 6.155], [1.9, 4.039, 8.623], [4.955, 3.235, 2.184], [2.478, 7.275, 5.399], [3.764, 9.237, 3.453], [9.218, 6.781, 2.66], [0.793, 8.626, 3.352], [8.259, 0.502, 4.99], [6.474, 6.793, 9.373], [5.249, 1.066, 6.829], [10.005, 1.417, 3.494], [8.13, 3.466, 6.275], [1.745, 2.741, 2.898], [8.988, 8.795, 4.864], [2.9, 7.07, 1.849], [7.259, 5.664, 4.507], [7.062, 2.56, 3.752], [1.282, 0.185, 4.544], [2.561, 4.297, 0.703], [0.971, 2.318, 0.118], [0.096, 4.502, 6.41], [5.352, 6.28, 1.098], [4.052, 2.394, 8.547], [3.296, 10.118, 6.443], [4.942, 3.341, 5.09], [10.288, 1.755, 6.211], [8.256, 6.608, 6.966], [10.289, 8.304, 0.65], [9.473, 4.192, 3.827], [8.737, 2.004, 0.963], [7.568, 1.05, 8.827], [4.657, 6.077, 3.952], [1.709, 9.421, 9.821], [8.884, 9.619, 2.317], [4.785, 10.383, 8.942], [5.396, 5.307, 7.048], [1.316, 6.186, 10.373], [9.843, 0.47, 9.732], [7.195, 4.298, 1.86], [3.792, 7.495, 9.554], [5.197, 7.761, 6.47], [0.589, 7.016, 7.829], [6.746, 8.984, 8.083], [6.261, 0.423, 2.763], [9.146, 9.946, 7.174], [4.749, 9.096, 1.0], [8.301, 6.073, 0.441]], "Sn": [[8.277, 7.947, 1.215], [5.419, 8.602, 9.91], [10.172, 10.652, 5.531], [1.086, 0.467, 10.151], [9.753, 8.005, 6.959], [5.685, 1.508, 9.24], [0.657, 2.876, 7.427], [5.569, 1.468, 4.83], [0.808, 4.239, 10.343], [0.549, 7.861, 9.71], [7.479, 9.76, 3.789], [8.878, 2.443, 4.762], [3.385, 6.113, 0.214], [10.728, 2.215, 1.889], [6.825, 2.239, 1.657], [5.261, 9.736, 6.896], [5.903, 4.456, 3.731], [3.91, 4.347, 8.046], [4.672, 7.602, 2.554], [4.369, 10.756, 2.035], [8.4, 9.956, 9.034], [8.859, 5.179, 5.613], [6.545, 5.188, 10.635], [2.228, 9.181, 4.872]]}}, "run_times": ["r²SCAN response to a field in our DFT code, 4 runs (97 atoms): 25 to 31 s each on one H100."]}